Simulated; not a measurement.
{"formula": "BaAu2GeS4", "space_group": "I222", "property": "relaxed structure and formation energy", "method": {"name": "r²SCAN+rVV10", "program": "our DFT code"}, "notes": ["A learned potential took the relaxation's first steps, and DFT finished it. No distortion of lower symmetry was looked for, except any that an order of spins or orbitals brings, so the crystal may be unstable against one.", "The values with spin–orbit coupling rest on a further run, with no atom moved. All the others leave it out. In our tests on six compounds, our DFT code and VASP differed by 0.01 eV per atom on average in the coupling's effect on the formation energy.", "The hull is built from a list of measured and predicted phases of these elements, in the same method. Most of those were relaxed by a learned potential and then loosely by DFT, which in a few left the potential's cell as it was.", "In our tests the cohesive energies of 22 transition metals missed by 0.4 eV per atom on average, and a compound carries its elements' errors in proportion.", "The formation energy is relative to bcc Ba, fcc Au, diamond Ge and orthorhombic S₈."], "caution": "Some of these results are doubtful; see the notes after them.", "values": {"formation_energy_eV_per_atom": -0.859, "energy_above_hull_meV_per_atom": 16, "cohesive_energy_eV_per_atom": 4.14, "band_gap_eV": 1.0, "gap_is_direct": false, "least_direct_gap_eV": 1.16, "density_g_per_cm3": 6.17, "volume_Å3_per_atom": 24.64, "magnetic_order": "none", "formation_energy_with_spin_orbit_eV_per_atom": -0.849, "band_gap_with_spin_orbit_eV": 0.95, "least_direct_gap_with_spin_orbit_eV": 1.12, "dimensions_of_bonding": 3, "is_polar": false, "nearest_neighbours_Å": {"Ge–S": 2.24, "Au–S": 2.33, "Ba–S": 3.26}, "neighbours": {"Ba": "8 S (4 at 3.26 and 4 at 3.45 Å)", "Au": "4 S (2 at 2.33 and 2 at 3.10 Å, the nearest two 173° apart) and 1 Au at 2.91 Å [AuS₄, with angles of 84, 99, 132 and 173°; 2 more S at 3.62 Å]", "Ge": "4 S at 2.24 Å [GeS₄ tetrahedron]", "S": "1 Ge at 2.24 Å, 2 Au at 2.33 and 3.10 Å and 2 Ba at 3.26 and 3.45 Å"}, "shortest_distances_of_other_pairs_Å": {"Au–Ge": 3.5}, "lowest_mixture_of_other_formulas": [{"formula": "BaGeS3", "space_group": "P2_1/c", "share_of_atoms": 0.625, "formation_energy_eV_per_atom": -1.35, "structure_is_from": "the Materials Project"}, {"formula": "AuS", "space_group": "C2/m", "share_of_atoms": 0.25, "formation_energy_eV_per_atom": -0.089, "structure_is_from": "our own calculations"}, {"formula": "Au", "share_of_atoms": 0.125}], "energy_above_that_mixture_meV_per_atom": 7}, "structure": {"cell": {"a": 6.365, "b": 7.697, "c": 8.048}, "sites": [["Ba", "2a", 0, 0, 0], ["Au", "4j", 0, 0.5, 0.1805], ["Ge", "2c", 0, 0, 0.5], ["S", "8k", 0.1976, 0.1696, 0.6636]], "relaxed_in": "r²SCAN+rVV10", "before_relaxation": {"source": "a calculated one, made by putting other elements into a structure from the Materials Project or the Crystallography Open Database and relaxing it with the learned potential PET-OMat", "space_group": "I222", "cell": {"a": 6.433, "b": 7.93, "c": 8.229}, "sites": [["Ba", "2a", 0, 0, 0], ["Au", "4j", 0, 0.5, 0.1796], ["Ge", "2c", 0, 0, 0.5], ["S", "8k", 0.1985, 0.1638, 0.6649]]}}, "notes_on_the_results": {"notes": ["Through its 8 S, Ba shares edges with 8 Au and 2 Ge, and corners with 8 Ba and 4 Ge. Through its 4 S, Au shares edges with 4 Ba, and corners with 4 Au (Au–S–Au 140°) and 4 Ge. Through its 4 S, Ge shares edges with 2 Ba, and corners with 4 Ba and 8 Au.", "The crystal lies 16 meV per atom above another structure of this formula, one built by analogy with a form of BaAu₂SnS₄, in space group C222_1. That structure has a formation energy of −0.875 eV per atom and 24.2 Å³ per atom, and is listed with 16 atoms in its primitive cell. On its own mesh of k-points, that structure's gap is 1.1 eV in r²SCAN+rVV10.", "No moments survive from a start with parallel spins.", "The band gap is indirect, from the zone-boundary point k = (0, 0, 1) to Γ. The least direct gap lies at the zone-boundary point k = (0, 0, 1). Here k is in the reciprocal axes of the conventional cell.", "At its size, the gap in r²SCAN+rVV10 is typically 20 to 40% too narrow, by our tests, and can be under half the real one."], "on_the_method": {"known_error": "On compounds with a large volume per atom in our tests, it missed measured formation enthalpies by 0.06 eV per atom and volumes by 1.7% on average. Its competing phases and elements may have used any of our builds. Put on one zero, their energies agreed within 0.13 meV per atom in nine of ten, but about one magnetic run in fifty ended in another state."}}, "run_times": {"relaxation_and_ground_state": ["The learned potential PET-MAD, first guess at the structure, which DFT may not use (8 atoms): 12 s on 4 vCPUs (AMD EPYC).", "Our DFT code, r²SCAN+rVV10 single point, 3 runs (8 atoms): from 8 s (3×3×3 k-mesh) to 14 s (192 k-points) on 4 vCPUs (AMD EPYC), summing to 33 s.", "Our DFT code, r²SCAN+rVV10 relaxation (8 atoms, 45 k-points, 6 steps): 16 s on 4 vCPUs (AMD EPYC).", "Our DFT code, r²SCAN+rVV10 single point with band energies, 2 runs (8 atoms, 45 k-points): 10 s (bands at 8 k-points) and 20 s (bands at 75 k-points) on 4 vCPUs (AMD EPYC).", "Our DFT code, r²SCAN+rVV10+SOC single point with band energies (8 atoms, 3×3×3 k-mesh, bands at 9 k-points): 15 s on 4 vCPUs (AMD EPYC).", "Together these used 7.1 vCPU-minutes."]}}